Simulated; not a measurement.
{"formula": "KGdMnTe3", "space_group": "Cmcm", "property": "magnetic ground state among collinear orders", "method": {"name": "r²SCAN+rVV10", "program": "dft", "known_error": "On insulators without a U in our tests, it told rightly whether a magnet has a net moment or is an antiferromagnet in 124 of 135, missed measured ordered moments by 0.4 μB on average, and gave an order to 9 of 22 that really have none. Its competing phases and elements may have used any of our builds. Put on one zero, their energies agreed within 0.13 meV per atom in nine of ten, but about one magnetic run in fifty ended in another state."}, "notes": ["The moments are spins alone, and a site's is that within a sphere whose radius is about 0.4 of its atom's shortest bond.", "The values with spin–orbit coupling rest on a further run, with no atom moved and the spins started along c. All the others leave it out.", "Without a U, the gap in r²SCAN+rVV10 of a compound with moments on an open d shell can be several times too narrow.", "With spin–orbit coupling a gap in r²SCAN+rVV10 is usually too narrow, so it needn't be nearer the real one than the gap without."], "caution": "Some of these results are doubtful; see the notes after them.", "structure": {"cell": {"a": 4.428, "b": 15.373, "c": 11.734}, "sites": [["K", "4c", 0, 0.2502, 0.25], ["Gd", "4a", 0, 0, 0], ["Mn", "4c", 0, 0.5358, 0.25], ["Te", "4c", 0, 0.9292, 0.25], ["Te", "8f", 0, 0.3659, 0.5607]], "relaxed_in": "r²SCAN+rVV10", "starting_structure": "a calculated one from the Open Quantum Materials Database"}, "values": {"magnetic_order": "antiferromagnetic", "kind_of_order_is_decided_in_this_method": true, "net_moment_μB_per_formula_unit": 0.0, "site_moments_μB": {"Gd": [7.03, -7.03], "Mn": [4.25, -4.25]}, "with_spin_orbit": {"sizes_of_spin_moments_μB": {"Gd": 7.01, "Mn": 4.25}}, "without_it_on_the_same_k_points": {"sizes_of_spin_moments_μB": {"Gd": 7.03, "Mn": 4.25}}, "list_of_orders": [{"order": "the ground state's order (spins opposed in all of the Mn–Mn pairs at 4.45 Å, none at 5.98 Å, half of the Gd–Mn pairs at 3.73 Å and half at 7.71 Å)", "energy_meV_per_magnetic_atom": -32}, {"order": "spins opposed in all of the Mn–Mn pairs at 4.45 Å, all at 5.98 Å, half of the Gd–Mn pairs at 3.73 Å and all at 7.71 Å", "energy_meV_per_magnetic_atom": -22}, {"order": "spins opposed in none of the Mn–Mn pairs at 4.45 Å, all at 5.98 Å, half of the Gd–Mn pairs at 3.73 Å and half at 7.71 Å", "energy_meV_per_magnetic_atom": -22}, {"order": "Gd opposed to Mn (spins opposed in none of the Mn–Mn pairs at 4.45 Å, none at 5.98 Å, all of the Gd–Mn pairs at 3.73 Å and all at 7.71 Å)", "energy_meV_per_magnetic_atom": -5.1}, {"order": "parallel spins", "energy_meV_per_magnetic_atom": 0}]}, "ground_state": {"method": "r²SCAN+rVV10", "program": "dft", "energy_above_hull_meV_per_atom": 4}, "notes_on_the_results": {"notes": ["By their coarse meshes of k-points, the list's energies can be several meV off.", "Mn spins are opposed in all of the Mn–Mn pairs at 4.43 Å and in none at 5.97 Å. Gd spins are opposed in all of the Gd–Gd pairs at 4.43 Å and in all at 5.87 Å.", "This is the lowest state found from ten collinear starts. The list's distances and energies, per Gd or Mn atom, are from rougher runs with fewer k-points, on the structure relaxed from parallel spins. With the two compared states relaxed and with the full k-points, this state lies 33 meV per Gd or Mn atom below parallel spins. The list leaves out further states, from −22 up.", "In its magnetic order, a distortion shifts atoms by up to 0.02 Å, which is averaged out in the structure that is given.", "The ground state's band edges weren't searched for again with spin–orbit coupling, so its gap with that may be too wide."]}}